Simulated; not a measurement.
{"formula": "ZrMo2", "space_group": "P6_3/mmc", "property": "electric field gradients and quadrupole couplings", "method": {"name": "r²SCAN", "program": "dft", "known_error": "In our tests on 74 crystals, 83 quadrupole couplings of various elements lay typically 10% from the measured ones, and within 25% four times in five, though small ones can be far off."}, "caution": "Some of these results are doubtful; see the notes after them.", "structure": {"cell": {"a": 5.418, "c": 8.624}, "sites": [["Zr", "4f", "1/3", "2/3", 0.0599], ["Mo", "2a", 0, 0, 0], ["Mo", "6h", 0.8308, 0.6616, 0.25]], "relaxed_in": "r²SCAN", "starting_structure": "a calculated one from the Open Quantum Materials Database"}, "values": {"sites": null}, "ground_state": {"method": "r²SCAN", "program": "dft", "energy_above_hull_meV_per_atom": 26, "magnetic_order": "none"}, "notes_on_the_results": {"notes": ["The gradients are for atoms at rest. Vzz is the tensor's principal value of largest size, in 10²¹ V/m², and η its asymmetry. C_Q is the size of eQVzz/h, for ⁹⁵Mo, which has spin 5/2 and Q = −22 mb (Stone, IAEA, INDC(NDS)-0833, 2021). A site's number counts its element's sites in the structure's order. None is given as a value, since a gradient at Mo didn't settle.", "The gradient at Mo1 didn't settle, since its Vzz of about +0.48 changes by 0.18 on a coarser mesh of k-points.", "At Mo2, Vzz = +1.56 along c and η = 0.67, so ⁹⁵Mo has C_Q = 0.830 MHz and its highest NQR line at 0.232 MHz.", "By Löwdin's projections, Mo2's d orbitals hold 5.34 electrons, and dxy + dx²−y² − (dxz + dyz)/2 − dz² is −0.01, with z along the axis of Vzz. These counts move charge from anions to cations, so they compare only between sites with like neighbours, and to about 0.03 electron. A positive imbalance makes Vzz more positive, but uneven p orbitals, which aren't counted, often outweigh it.", "Vzz at other sites: Zr +2.30.", "At another element's site that isn't called unsure, a coarser mesh of k-points may change the gradient by up to a quarter, or by 0.04 × 10²¹ V/m² where it is small.", "The remaining notes are on the crystal's structure and ground state.", "The crystal lies 26 meV per atom above another structure of this formula, a measured one (COD 1522745) in space group Fd-3m."]}, "run_times": {"this_property": ["r²SCAN single point with electric field gradients (12 atoms, 1,152 k-points): 9 s on 16 vCPUs (Intel Xeon).", "r²SCAN single point with electric field gradients (12 atoms, 486 k-points): 26 s on 4 vCPUs (Intel Xeon).", "r²SCAN single point (12 atoms, 486 k-points): 21 s on 4 vCPUs (Intel Xeon).", "Together these used 5.5 vCPU-minutes."]}}